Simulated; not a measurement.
{"formula": "CaHPO3·H2O", "space_group": "P2_1/c", "property": "large polarons", "method": {"name": "r²SCAN+rVV10, by Fröhlich's model and Feynman's solution of it, from the band masses, the Born charges and the vibrations at Γ, with the response to a field in r²SCAN", "program": "dft", "known_error": "In our tests on six simple semiconductors and halides, the electrons' coupling lay within 20% of the value that follows from measurements in five (listed by Devreese, arXiv:cond-mat/0004497) and was half of it in CuCl (whose measured phonon we took from memory), and holes, edges of d or f bands and compounds of Pb, Bi or Po weren't tested."}, "notes": ["Masses are in electron masses, at the polar phonons' energy from each band edge, and α is the Fröhlich coupling. The model leaves out short-range forces, which can trap a carrier whatever its α.", "Here k is in the reciprocal vectors of the cell that is given.", "The remaining notes are on the crystal's structure and ground state.", "The gap in r²SCAN+rVV10 is typically 20 to 30% too narrow, by our tests."], "caution": "Some of these results are doubtful; see the notes after them.", "values": {"electron_frohlich_coupling": 5.28, "electron_polaron_binding_meV": 344, "electron_polaron_mass_m_e": null, "hole_frohlich_coupling": 12.0, "hole_polaron_binding_meV": null, "hole_polaron_mass_m_e": null, "mean_longitudinal_polar_phonon_meV": 60}, "structure": {"cell": {"a": 7.52, "b": 6.67, "c": 7.904, "beta": 109.88}, "sites": [["Ca", "4e", 0.1075, 0.1333, 0.3486], ["H", "4e", 0.3132, 0.0549, 0.7182], ["H", "4e", 0.3955, 0.7311, 0.5146], ["H", "4e", 0.4984, 0.0888, 0.6749], ["P", "4e", 0.2272, 0.6391, 0.5119], ["O", "4e", 0.067, 0.704, 0.9556], ["O", "4e", 0.1803, 0.0211, 0.8635], ["O", "4e", 0.2616, 0.559, 0.7], ["O", "4e", 0.3604, 0.1032, 0.6244]], "relaxed_in": "r²SCAN+rVV10", "starting_structure": "a measured one from the Crystallography Open Database"}, "ground_state": {"method": "r²SCAN+rVV10", "program": "dft", "energy_above_hull_meV_per_atom": 18, "magnetic_order": "none"}, "notes_on_the_results": {"notes": ["ε∞ is 2.57 and ε₀ is 6.24, and 1/ε∞ − 1/ε₀, as a mean over directions, is 0.228. The longitudinal polar modes that screen most lie between 26 and 144 meV. One mean stands for them only roughly.", "Electrons, at Γ: the conductivity mass is 1.9, and α uses ⟨√m⟩² = 2.1. Summed over the polar modes, α is 5.28, and with a mean phonon of 60 meV the length √(ħ/2mω) is 5.5 Å. The polaron is bound by 344 meV, and its mass is 14. With the band's anisotropy, the coupling is taken to add to the polaron's mass as α = 6.06 would in a round band. By direction and band, the masses run from about 1.1 to 4.0 or more, so one mass stands for them only roughly. The polaron's mass counts as no value, since at so strong a coupling it rises steeply with any error in α, and the carrier may trap itself.", "Holes, at the zone-boundary point k = (0.5, 0, 0): the conductivity mass is 8.7, and α uses ⟨√m⟩² = 11. Summed over the polar modes, α is 12.00, and with a mean phonon of 60 meV the length √(ħ/2mω) is 2.4 Å. The polaron is bound by 1090 meV, and its mass is 7400. With the band's anisotropy, the coupling is taken to add to the polaron's mass as α = 15.22 would in a round band. By direction and band, the masses run from about 3.6 to 23 or more, so one mass stands for them only roughly. The polaron's binding and mass count as no value, since so strongly coupled a carrier may well trap itself and hop, which a large polaron's model doesn't describe. At Γ the valence bands are within 0.03 eV of this edge, which a parabola with that conductivity mass wouldn't be, so the holes' values are rough."]}, "run_times": {"this_property": ["r²SCAN+rVV10 finite-difference Γ-point phonons with their ground state (36 atoms, 24 k-points): 4.8 min on 16 vCPUs (Intel Xeon).", "r²SCAN DFPT permittivity and Born charges with their ground state (36 atoms, 24 k-points, further k-points of its own for the field's response): 19 s on 16 vCPUs (Intel Xeon).", "r²SCAN+rVV10 single point with band energies, 2 runs (36 atoms, 24 k-points, bands at 105 k-points): 45 to 47 s each on 16 vCPUs (Intel Xeon).", "Together these used 1.8 vCPU-hours."]}}